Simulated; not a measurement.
{"formula": "Sr2FeCrAsO3", "space_group": "P4/nmm", "property": "lattice thermal conductivity", "of": {"temperature_K": 300}, "method": {"name": "the phonons' Boltzmann equation with three-phonon, four-phonon and isotope scattering but none by spins, and wave-like tunnelling between branches, on forces from r²SCAN", "program": "The DFT code, phono3py 4.13 and FourPhonon 1.3, with our own scripts for the force constants", "known_error": "In our test of r²SCAN near 300 K on 44 crystals that are bonded in three dimensions, it lay typically 13% above single crystals' measured values and 50% above polycrystals', and one in ten was off by a factor of 2. None of those was a metal or a magnet, or held hydrogen."}, "notes": ["The crystal is taken as perfectly ordered, and any mixing of its elements on one kind of site, as in a solid solution, would usually lower the conductivity, and greatly if their masses differ widely.", "The conductivity is a mean over directions, for the perfect lattice as it is at 0 K, whether or not that survives to this temperature.", "The force constants were fitted to the forces in 34 randomly displaced supercells, with Born charges found by perturbation theory with PBEsol+U, on the crystal as relaxed in that, with a U of 2.8 eV on Cr and 3.5 eV on Fe.", "The strongest bonds set the cubic forces' share, which says little of a loosely held atom.", "The carriers' medians are weighted by the heat that each mode carries, and that of the free path needn't be the product of the other two. These medians follow whichever modes still carry the heat, so more scattering can raise them.", "The carriers' speed along a direction is only its part that way, and the figures that name no direction are of the mean.", "Branches are counted from the lowest at each wavevector.", "The phonons' mesh has 507 wavevectors, and a listed mode's share of the heat is that of all its equivalent wavevectors together. The modes nearest Γ also stand for the longer waves that the mesh misses, so their shares, and those of the lowest frequencies, depend on the mesh.", "Tunnelling between branches is in the conductivity, and is left out of the shares of the heat and of the medians.", "The grains' walls are taken to scatter every phonon. The values by axis within one grain have the bulk crystal's tunnelling.", "An element's sites are numbered in the order in which the structure lists them.", "The heat capacity and the diffusivity too are the vibrations' alone.", "Wavevectors q are in the reciprocal axes of the conventional cell.", "The remaining notes are on the crystal's structure and ground state.", "In square sheets of Fe in tetrahedra, r²SCAN gives moments that are too large, and often a gap. Real crystals with such sheets are mostly metals, with smaller moments or, as in FeSe and LiFeAs, no magnetic order.", "r²SCAN can choose the wrong magnetic order, or give one to a crystal that really has none."], "caution": "The crystal's structure or ground state is in some doubt; see the notes after the results.", "structure": {"origin_choice": 2, "cell": {"a": 3.931, "c": 15.805}, "sites": [["Sr", "2c", 0.25, 0.25, 0.1967], ["Sr", "2c", 0.25, 0.25, 0.415], ["Fe", "2a", 0.75, 0.25, 0], ["Cr", "2c", 0.25, 0.25, 0.6885], ["As", "2c", 0.25, 0.25, 0.9088], ["O", "2c", 0.25, 0.25, 0.5695], ["O", "4f", 0.75, 0.25, 0.2967]], "relaxed_in": "r²SCAN", "starting_structure": "a calculated one from the Materials Project"}, "values": {"conductivity_W_per_m_K": 5.8, "conductivity_by_axis_W_per_m_K": {"a": 7.0, "b": 7.0, "c": 3.3}, "isotopically_pure_conductivity_W_per_m_K": 5.8, "conductivity_in_100_nm_grains_W_per_m_K": 3.8, "conductivity_by_axis_within_one_100_nm_grain_W_per_m_K": {"a": 4.8, "b": 4.8, "c": 1.6}, "frequency_below_which_heat_is_carried_in_100_nm_grains_cm-1": {"50%": 84, "90%": 269}, "percent_of_heat_by_the_lowest_three_branches_in_100_nm_grains": 46, "lattice_thermal_diffusivity_mm2_per_s": 2.5, "isochoric_heat_capacity_MJ_per_m3_K": 2.32, "heat_carriers": {"median_free_path_nm": 38, "median_speed_km_per_s": 2.7, "median_lifetime_ps": 12, "percent_of_heat_capacity_that_carries_half_the_heat": 0.84}, "heat_carriers_along_the_best_direction": {"median_speed_km_per_s": 2.1, "median_lifetime_ps": 11, "percent_of_heat_capacity_that_carries_half_the_heat": 0.79}, "heat_carriers_along_the_worst_direction": {"median_speed_km_per_s": 2.2, "median_lifetime_ps": 33, "percent_of_heat_capacity_that_carries_half_the_heat": 0.1}, "frequency_below_which_heat_is_carried_cm-1": {"50%": 60, "90%": 215}, "percent_of_heat_by_frequency_cm-1": {"0 to 50": 39, "50 to 100": 36, "100 to 150": 10, "150 to 200": 4, "200 to 250": 4, "250 to 300": 3, "over 300": 5}, "percent_of_heat_by_branch": {"1": 21, "2": 21, "3": 19, "4": 7, "5": 5, "6": 3, "7 to 48": 24}, "modes_that_carry_the_most_heat": [{"branch": 3, "at": "q = (1/13, 0, 0)", "equivalent_wavevectors": 4, "frequency_cm-1": 39, "speed_km_per_s": 5.6, "lifetime_ps": 56, "percent_of_heat": 7.5}, {"branch": 1, "at": "q = (1/13, 0, 1/3)", "equivalent_wavevectors": 8, "frequency_cm-1": 29, "speed_km_per_s": 2.7, "lifetime_ps": 69, "percent_of_heat": 4.0}, {"branch": 3, "at": "q = (0, 0, 1/3)", "equivalent_wavevectors": 2, "frequency_cm-1": 33, "speed_km_per_s": 4.5, "lifetime_ps": 62, "percent_of_heat": 3.3}, {"branch": 1, "at": "q = (1/13, 0, 0)", "equivalent_wavevectors": 4, "frequency_cm-1": 22, "speed_km_per_s": 3.4, "lifetime_ps": 58, "percent_of_heat": 2.8}, {"branch": 2, "at": "q = (1/13, 0, 1/3)", "equivalent_wavevectors": 8, "frequency_cm-1": 34, "speed_km_per_s": 3.4, "lifetime_ps": 30, "percent_of_heat": 2.7}, {"branch": 2, "at": "q = (1/13, 1/13, 0)", "equivalent_wavevectors": 4, "frequency_cm-1": 32, "speed_km_per_s": 3.3, "lifetime_ps": 68, "percent_of_heat": 2.7}, {"branch": 4, "at": "q = (1/13, 0, 1/3)", "equivalent_wavevectors": 8, "frequency_cm-1": 52, "speed_km_per_s": 4.3, "lifetime_ps": 17, "percent_of_heat": 2.5}, {"branch": 2, "at": "q = (1/13, 1/13, 1/3)", "equivalent_wavevectors": 8, "frequency_cm-1": 39, "speed_km_per_s": 3.2, "lifetime_ps": 34, "percent_of_heat": 2.4}], "heat_capacity_weighted_anharmonic_linewidth_percent_of_frequency": 1.7, "cubic_forces_at_classical_thermal_displacements_percent_of_harmonic": 16, "four_phonon_percent_of_heat_carrying_phonons_scattering": 7, "tunnelling_percent_of_conductivity": 4}, "ground_state": {"method": "r²SCAN", "program": "dft", "energy_above_hull_meV_per_atom": 0, "magnetic_order": "antiferromagnetic"}, "notes_on_the_results": {"notes": ["The forces are those of the antiferromagnetic state that was calculated, at 0 K. Its spins then have less symmetry than the crystal, so the fit averages the force constants over their domains, and misses the harmonic forces by 5.5%. Heat that the spins carry is left out, and so is their scattering of phonons. That scattering would lower the lattice's part, above all where the spins are disordered. In our test at 300 K, MnF₂, MnO and MnTe, and NiO and Fe₂O₃ with a U, came out at 0.7 to 1.4 times their measured conductivities, but Cr₂O₃ at 3.4 times.", "The conductivity would be 9% higher without four-phonon scattering, and 2% lower in the relaxation-time approximation.", "Our own correction for the longest sound waves, which phono3py's mesh samples poorly, gives 14% of the conductivity.", "Tunnelling isn't calculated again for the mean values without four-phonon scattering, with one isotope of each element and in grains, but is held at 0.22 W/(m K).", "By the fitted force constants, the lowest optical mode at Γ is 66 cm⁻¹, moving the atoms mostly perpendicular to c, with 62% of its kinetic energy on Sr (37% on Sr1 and 25% on Sr2), 19% on Cr and 15% on O (12% on O2); and the lowest mode of the waves that double the cell, at Z, is 33 cm⁻¹, moving the atoms mostly perpendicular to c, with 31% of its kinetic energy on As, 30% on Sr (24% on Sr1) and 25% on Fe. Under 40 cm⁻¹ the fit can be off by tens of cm⁻¹, and can hide a weak instability.", "A separate calculation of its harmonic spectrum, by frozen waves, found no imaginary mode at its own wavevectors.", "The remaining notes are on the crystal's structure and ground state.", "In its magnetic order, a distortion strains the crystal by up to 0.5%, which is averaged out in the structure that is given."]}, "run_times": {"this_property": ["Drawing of randomly displaced supercells: 2 s on 4 vCPUs (AMD EPYC).", "r²SCAN single point, 30 runs (spin-polarised): from 4.6 min (96 atoms, 16 k-points) to 12 min (128 atoms, 16 k-points) on 16 vCPUs (AMD EPYC), summing to 4.0 h.", "r²SCAN single point, 8 runs (160 atoms, spin-polarised): from 7.7 min (16 k-points) to 11 min (20 k-points) on 32 vCPUs (AMD EPYC), summing to 75 min.", "PBEsol+U single point (32 atoms, 18 k-points, spin-polarised): 34 s on 4 vCPUs (AMD EPYC).", "PBEsol+U single point, 2 runs (32 atoms, spin-polarised): 34 s (96 k-points) and 40 s (100 k-points) on 16 vCPUs (AMD EPYC).", "PBEsol+U relaxation (32 atoms, 36 k-points, spin-polarised, 6 steps): 46 s on 16 vCPUs (AMD EPYC).", "PBEsol+U single point with band energies, 3 runs (32 atoms, 100 k-points, spin-polarised): from 44 s (bands at 10 k-points) to 92 s (bands at 110 k-points) on 16 vCPUs (AMD EPYC), summing to 3.4 min.", "PBEsol+U DFPT permittivity and Born charges with their ground state (32 atoms, 100 k-points, 400-point k-mesh for the field's response in a reduced basis, spin-polarised): 28 min on 32 vCPUs (Intel Xeon).", "phono3py and FourPhonon, phonon Boltzmann transport with three-phonon scattering and randomly sampled four-phonon processes, after a fit of force constants to given forces (16 atoms, 507 three-phonon q-points): 3.6 min on 16 vCPUs (Intel Xeon).", "Together these used 122 vCPU-hours."]}}